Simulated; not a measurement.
{"what": "The passage of one Li atom through graphene with no defect.", "series": ["Metals through graphene with no defect (the metal changes)", "Li through graphene with no defect, under biaxial tension (the strain changes)", "Li through openings in graphene (the opening changes)", "Li through sheets with no defect (the sheet changes)"], "method": "Plane-wave PAW DFT in our DFT code, with a smooth cutoff about 390 eV, Gaussian smearing of 0.05 eV, a dipole correction and a search for lower electronic states at each minimum and top. Structures, and every value that names no other method, are from r²SCAN+rVV10 on a shifted 2×2 k-mesh, at its own lattice constant. The values of HSE06+rVV10, rev-vdW-DF2, RPBE are single points at those structures, and not their own minima or saddles. HSE06's rVV10 has our DFT code's own fitted damping. RPBE has no dispersion. Each value under energies includes the change that r²SCAN+rVV10 gave on a shifted 4×4 k-mesh. The periodic cell is neutral, with one guest, and the sheet free-standing, with no substrate, metal film or field. Energies are static, with no zero-point or thermal terms, and with collinear spin and no spin–orbit coupling.", "search": "The learned potential PET-MAD-S 1.6 proposed the structures: it dropped the atom on up to ten spots of each face (or of one, where they're alike) and put it at 16 random places in the sheet, all within 2.3 Å of the cell's middle, and relaxed 9 ways through, of which 1 had its minima relaxed in DFT. The minima and tops given here were then relaxed in r²SCAN+rVV10, with every atom free and the cell fixed, the tops by a climbing elastic band. The atom was also dropped on any of the usual sites that those lacked in r²SCAN+rVV10 itself. The path is the lowest over all those hops, which may be joined through copies by symmetry. Hops that looked far lower than the highest weren't climbed. No path was tried on which the atom stays behind in place of one of the sheet's, so a lower route may exist.", "lab_check": "The barriers are unchecked, as we found no measured one for a metal's passage through a known opening. Against related measurements, mostly on supported sheets or bulk crystals, r²SCAN+rVV10 missed two of our marks. Taking a top under the free atom's energy plus 0.3 eV as passable, it gave 4 of 5 reported outcomes (3 of them inferred with DFT's help), but not the only one that was blocked, Au at bilayer silica. For K on graphene it gave a binding 46% (0.46 eV) stronger, and a height just over 7% lower, than those on graphite, against marks of 25% and 7%. It met our marks on 6 bond lengths in graphene's holes (1.2% off on average; 4 are EXAFS fits of N-doped carbon powders) and on adatoms' sites and magnetism (5 of 6 right, but not Co's site).", "known_errors": "The search can miss a lower path or minimum. A second one, with other random starts and twice the effort, moved 5 of 58 random cases' barriers by over 0.1 eV: one down by 0.4 eV (53%), and four up by 8 to 14%. Another learned potential led DFT to a barrier over 0.1 eV lower in 2 of 27 (by 4 to 5%), and to such a deeper minimum in 1 of 28 (by 7% of its binding). Cells about twice as large moved 10 barriers by 0.05 eV on average (1.5% of their mean, but 45% of the smallest), and their binding energies by up to 7%, though the cases that depend most on the k-mesh weren't among them. In 4 cases VASP, on the same structures, differed by up to 0.02 eV in the barrier (at most 8%) and up to 0.13 eV in the binding energy (29% of that one).", "definitions": "A minimum counts if the guest has pulled none of the sheet's atoms from its place, or else only where no other was found. A landing is the lowest such one that an atom dropped from that side relaxed into, which can lie within the sheet, or at which the proposed paths stopped at over 0.5 Å from the middle on that side, if the way from there has the same top. A barrier is the path's top over that landing, so it leaves out the energy to get away again afterwards. The binding energy is the free atom's and the empty sheet's, less that of the deepest minimum that counts, which needn't lie on the path. A height is over the sheet's middle plane, as that lies about the atom. The solid metal is bcc Li.", "empty_sheet": {"cell": "C72", "unstrained_lattice_constant_A": 2.455, "faces_are_alike": true, "widest_straight_channel_radius_to_the_nuclei_A": 1.42, "buckling_A": 0.02, "cell_moment_muB": {"r²SCAN+rVV10": 0.0, "HSE06+rVV10": 0.0, "rev-vdW-DF2": 0.0, "RPBE": 0.0}, "work_function_of_the_upper_face_eV": 4.26}, "free_atom_moment_muB": {"r²SCAN+rVV10": 1.0, "HSE06+rVV10": 1.0, "rev-vdW-DF2": 1.0, "RPBE": 1.0}, "energies": {"barrier_from_above_eV": {"r²SCAN+rVV10": 7.58, "HSE06+rVV10": 7.54, "rev-vdW-DF2": 7.52, "RPBE": 7.66}, "binding_energy_eV": {"r²SCAN+rVV10": 1.38, "HSE06+rVV10": 1.32, "rev-vdW-DF2": 1.31, "RPBE": 1.03}, "top_over_the_free_atom_eV": {"r²SCAN+rVV10": 6.19, "HSE06+rVV10": 6.22, "rev-vdW-DF2": 6.21, "RPBE": 6.63}, "deepest_minimum_over_the_solid_metal_eV": {"r²SCAN+rVV10": 0.24}, "top_over_the_solid_metal_eV": {"r²SCAN+rVV10": 7.81}}, "agreement": {"barrier_from_above": "The 4 functionals span 0.14 eV (2% of r²SCAN+rVV10's value), and agree on the sign.", "binding_energy": "The 4 functionals span 0.35 eV (25% of r²SCAN+rVV10's value), and agree on the sign.", "top_over_the_free_atom": "The 4 functionals span 0.44 eV (7% of r²SCAN+rVV10's value), and agree on the sign."}, "rates": {"about": "log₁₀ of the passages a second of an atom at the upper landing, by Arrhenius's law with an assumed, and not calculated, attempt frequency of 10¹³ per second. It leaves out getting away on the far side, and the atom's leaving by easier ways.", "at_100_C": {"r²SCAN+rVV10": -89.4, "HSE06+rVV10": -88.8, "rev-vdW-DF2": -88.6, "RPBE": -90.5, "spread_in_decades": 1.9}, "at_400_C": {"r²SCAN+rVV10": -43.8, "HSE06+rVV10": -43.5, "rev-vdW-DF2": -43.3, "RPBE": -44.3, "spread_in_decades": 1.0}}, "landing_from_above": {"height_A": 1.72, "nearest_neighbours_A": {"C": [2.24, 2.24, 2.24, 2.24, 2.24, 2.24]}, "guest_hirshfeld_moment_muB": 0.0, "guest_bader_charge_e": 0.92, "largest_move_of_a_sheet_atom_A": 0.03, "cell_moment_muB": {"r²SCAN+rVV10": 0.0, "HSE06+rVV10": 0.83, "rev-vdW-DF2": 0.0, "RPBE": 0.0}, "about_the_moments": "On so coarse a k-mesh a hybrid can give a sheet with little or no gap a false moment.", "work_function_of_the_upper_face_eV": 2.9}, "top_of_the_path": {"height_A": -0.0, "nearest_neighbours_A": {"C": [1.53, 1.53, 1.53, 1.53, 1.53, 1.53]}, "guest_hirshfeld_moment_muB": 0.0, "guest_bader_charge_e": 0.78, "largest_move_of_a_sheet_atom_A": 0.12, "cell_moment_muB": {"r²SCAN+rVV10": 0.0, "HSE06+rVV10": 0.85, "rev-vdW-DF2": 0.0, "RPBE": 0.0}, "about_the_moments": "On so coarse a k-mesh a hybrid can give a sheet with little or no gap a false moment.", "work_function_of_the_upper_face_eV": 3.56, "energy_of_bending_the_sheet_alone_eV": 1.84}, "path": {"about": "From above to below, in r²SCAN+rVV10, without the finer mesh. Energies count from the landing from above, and the images' include the smearing's entropy.", "steps": [{"minimum_eV": 0.0, "height_A": 1.72, "nearest_neighbours_A": {"C": [2.24, 2.24, 2.24, 2.24, 2.24, 2.24]}}, {"hop": "climbed", "top_eV": 7.57, "images_height_A": [1.72, 1.58, 0.66, -0.0, -0.7, -1.42, -1.72], "images_eV": [0.0, 0.09, 4.21, 7.57, 3.84, 0.24, 0.0], "images_cell_moment_muB": [0, 0, 0, 0, 0, 0, 0]}, {"minimum_eV": 0.0, "height_A": -1.72, "nearest_neighbours_A": {"C": [2.24, 2.24, 2.24, 2.24, 2.24, 2.24]}}]}, "structures": {"about": "Cartesian positions in Å, from r²SCAN+rVV10, of the guest and of 24 of the sheet's atoms about its way.", "cell": [[14.728, 0.0, 0.0], [-7.364, 12.755, 0.0], [0.0, 0.0, 14.0]], "empty": ["C 0.00 1.42 0.00", "C 1.23 0.71 0.01", "C -1.23 3.54 0.00", "C 0.00 2.83 0.00", "C 2.45 -2.83 0.00", "C 1.23 -0.71 0.01", "C 2.45 -1.42 0.01", "C 2.45 1.42 0.01", "C 3.68 0.71 0.01", "C 1.23 3.54 0.00", "C 2.45 2.83 0.01", "C 3.68 -0.71 0.01", "C -3.68 0.71 0.00", "C -2.45 -2.83 0.00", "C -1.23 -3.54 0.00", "C -3.68 -0.71 0.00", "C -2.45 -1.42 0.00", "C -2.45 1.42 0.00", "C -1.23 0.71 0.00", "C -2.45 2.83 -0.01", "C 0.00 -2.83 0.01", "C 1.23 -3.54 0.00", "C -1.23 -0.71 0.00", "C 0.00 -1.42 0.01"], "landing_from_above": ["Li 0.00 0.00 1.71", "C 0.00 1.43 -0.02", "C 1.24 0.71 -0.02", "C -1.23 3.55 0.00", "C 0.00 2.84 -0.01", "C 2.46 -2.84 0.00", "C 1.23 -0.71 -0.02", "C 2.46 -1.42 -0.01", "C 2.46 1.42 -0.01", "C 3.69 0.71 0.00", "C 1.23 3.55 0.00", "C 2.46 2.84 0.00", "C 3.69 -0.71 0.00", "C -3.69 0.71 0.00", "C -2.46 -2.84 0.00", "C -1.23 -3.55 0.00", "C -3.69 -0.71 0.00", "C -2.46 -1.42 -0.01", "C -2.46 1.42 -0.01", "C -1.23 0.71 -0.02", "C -2.46 2.84 0.00", "C 0.00 -2.84 -0.01", "C 1.23 -3.55 0.00", "C -1.24 -0.71 -0.02", "C 0.00 -1.43 -0.02"], "top_of_the_path": ["Li 0.00 0.00 0.00", "C 0.00 1.53 -0.01", "C 1.33 0.77 0.00", "C -1.25 3.58 0.00", "C 0.00 2.90 0.00", "C 2.47 -2.87 0.00", "C 1.33 -0.77 0.00", "C 2.51 -1.45 0.00", "C 2.51 1.45 0.00", "C 3.72 0.71 0.00", "C 1.25 3.58 0.00", "C 2.48 2.87 0.00", "C 3.72 -0.71 0.00", "C -3.72 0.71 0.00", "C -2.47 -2.87 0.00", "C -1.25 -3.58 0.00", "C -3.72 -0.71 0.00", "C -2.51 -1.45 0.00", "C -2.51 1.45 0.00", "C -1.33 0.77 0.00", "C -2.47 2.87 0.00", "C 0.00 -2.90 0.00", "C 1.25 -3.58 0.00", "C -1.33 -0.77 0.00", "C 0.00 -1.53 0.00"]}, "run_times": ["relaxation with r²SCAN+rVV10 in our DFT code (2 atoms): 4 s on 8 vCPUs (AMD EPYC).", "starting structures, relaxed by the learned potential PET-MAD-S 1.6 (72 atoms): 62 s on 4 vCPUs (AMD EPYC).", "r²SCAN+rVV10 relaxations in our DFT code, with searches for lower electronic states, 6 runs (72 to 73 atoms): 69 to 130 s each on 16 vCPUs (AMD EPYC).", "a search for resting places and paths, by the learned potential PET-MAD-S 1.6 (73 atoms): 345 s on 8 vCPUs (AMD EPYC).", "r²SCAN+rVV10 climbing elastic band in our DFT code, with a search for lower electronic states at its top (73 atoms): 230 s on 16 vCPUs (AMD EPYC).", "single points in our DFT code, with searches for lower electronic states, by r²SCAN+rVV10, rev-vdW-DF2, RPBE, 4 runs (1 to 73 atoms): 26 to 265 s each on 16 vCPUs (AMD EPYC).", "HSE06+rVV10 single point in our DFT code, started from r²SCAN+rVV10's, with searches for lower electronic states, 3 runs (72 to 73 atoms): 30 to 40 s each on one H100.", "single points in our DFT code, with searches for lower electronic states, by r²SCAN+rVV10 (72 atoms): 60 s on 16 vCPUs (AMD EPYC).", "HSE06+rVV10 single point in our DFT code, started from r²SCAN+rVV10's, with searches for lower electronic states (1 atoms): 13 s on one H200.", "r²SCAN+rVV10 relaxation of the solid metal in our DFT code (1 atoms): 7 s on 8 vCPUs (AMD EPYC)."]}